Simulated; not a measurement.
{"material": "amorphous SiO₂/largely crystalline HfO₂ with an oxide layer of 75% Ce and 25% Ta", "family": "dipole layers between amorphous silica and largely crystalline hafnia", "design": {"dopant": "Ce", "codopant": "Ta", "share": 25}, "added_cations_1e14_per_cm2": {"Ce": 5.44, "Ta": 1.81}, "method": "Learned potentials made this structure. NEP89 quenched the two films, and PET-MAD relaxed them, and then, with every mass set to 25 u, melted the middle of the stack at 5000 K, held it at 3200 K for 4.5 ps, cooled it to 1400 K in 9 ps and then to 100 K, and relaxed it. r²SCAN at 500 eV (PAW, Γ point, dipole correction) then relaxed it for up to 12 steps, towards 0.12 eV/Å. Atoms tagged 0 stayed where the potentials put them, and those tagged 2 moved as one body. The undoped stacks' and crystalline oxides' values were calculated beforehand in the DFT code, with the same PAW files. A threshold shift is the vacuum step of a blank, which is the same stack with a layer of HfO₂, less this stack's.", "check_against_measurements": "This method missed its check: for six elements, differences between mean shifts were 0.32 V off, where 0.25 was allowed and predicting no change gives 0.44. That supports a large change's direction, and not its size. The other quantities are unchecked. No measured shift was compared for Ce.", "limits": "There is no silicon channel, gate metal or fixed charge, and the layer was put at the interface by hand. The potentials have no explicit long-range electrostatics. PET-MAD's energies favour large dipoles more than r²SCAN's do, so it probably exaggerates differences between layers. The slab's free faces can set its gap. The melt's height is fixed by an assumed volume for each oxide, which the added thickness mostly repeats.", "note": "This is one small glass. Its step scatters from glass to glass by 0.6 to 1.2 V, depending on the layer, so only the mean of many is a prediction. A state's shares are as the DFT code divides it among the atoms, and another division would give other shares.", "zero_of_the_shifts": "The blank only adds HfO₂ to HfO₂, which should shift nothing, yet its vacuum step lies 0.26 ± 0.05 V from that of the stack with no layer, for an unknown cause. So the zero of these shifts is unsure by about that much, and those from the blank were mostly more negative than the measured ones.", "threshold_shift_of_all_cells_V": {"mean": -0.373, "standard_error": 0.055, "cells": 120, "mean_from_the_stack_with_no_layer": -0.098}, "r2SCAN": {"vacuum_step_hafnia_less_silica_eV": -2.091, "slab_gap_eV": 1.855, "highest_filled_state_shares": {"O": 0.89, "Si": 0.01, "Hf": 0.0, "Ta": 0.0, "Ce": 0.09}, "lowest_empty_state_shares": {"O": 0.04, "Si": 0.0, "Hf": 0.0, "Ta": 0.0, "Ce": 0.96}, "threshold_shift_V": 0.447, "largest_force_left_eV_per_angstrom": 0.657, "dopants": {"Ce": {"effective_coordination_number": 4.7, "oxygen_bond_angstrom": 2.203, "share_of_its_oxygens_on_Si": 0.35, "share_of_its_oxygens_on_Hf": 0.35}, "Ta": {"effective_coordination_number": 5.19, "oxygen_bond_angstrom": 1.963, "share_of_its_oxygens_on_Si": 0.1, "share_of_its_oxygens_on_Hf": 0.5}}, "Si_O_Si_bridges": 43, "oxygens_on_one_Si": 10, "O_O_bonds": 0}, "structure_from_the_learned_potentials": {"cell_angstrom": [10.5, 10.5, 30.0], "elements": "O O O O O O Si Si Si O O O Si O Si Si Si Si O O O O O Si O O O Si O O Si O O O Si O O O Si O O Si O O O O O Si Si O Si O O O O O Si O O Si O Si O Si Si Si O O Si O O O O Hf Hf O Hf Hf O O Hf O O O Hf O O O O O O O Hf O Hf O O O O O Hf Hf O O O Hf Hf Hf O Hf O Hf O O O Hf O Hf O O O O O Hf O O O O O Hf O O Hf O Hf O O O Hf O O Hf Hf O O O O Ta O O O O O O O Ce O Ce Ce O O Ce O Ta Ce Ce O O O", "tags": "1100110000001101000110000111010110110110110000010000101110000101010101111222211212222121212221212122212221121111211212122121111222121111111122121111111111111111111111111", "positions_angstrom": [[9.408, 6.144, 10.301], [0.889, 3.655, 10.92], [2.245, 6.961, 6.168], [9.739, 0.756, 5.381], [1.037, 9.219, 12.743], [7.65, 10.392, 9.831], [4.377, 3.445, 6.949], [8.325, 4.834, 6.729], [2.793, 5.748, 7.096], [3.972, 4.904, 6.317], [1.731, 2.239, 9.019], [9.006, 8.667, 5.709], [4.701, 8.75, 11.622], [3.85, 7.885, 10.544], [6.05, 4.673, 8.957], [8.56, 0.877, 10.758], [5.438, 9.182, 6.785], [8.047, 7.608, 6.506], [8.058, 1.578, 7.152], [8.691, 5.574, 17.217], [3.918, 4.115, 18.77], [2.16, 9.079, 7.918], [0.265, 2.458, 6.958], [9.608, 6.411, 8.74], [4.755, 3.789, 8.509], [7.046, 3.905, 9.959], [3.655, 9.158, 12.777], [0.496, 10.114, 11.528], [3.973, 8.956, 6.11], [9.707, 1.772, 9.967], [6.451, 1.424, 7.03], [7.559, 1.893, 11.54], [8.546, 6.596, 12.829], [10.213, 9.863, 7.588], [9.411, 5.672, 11.854], [2.457, 4.098, 13.021], [1.187, 9.284, 5.511], [5.393, 5.892, 9.807], [1.711, 4.758, 11.771], [9.506, 5.06, 7.842], [0.474, 5.67, 12.382], [10.19, 2.487, 16.722], [5.422, 9.258, 8.428], [1.712, 4.614, 7.568], [3.032, 2.526, 6.835], [6.487, 8.022, 6.379], [5.645, 2.652, 6.317], [3.839, 6.413, 9.927], [9.346, 2.083, 6.292], [3.34, 6.514, 8.408], [2.411, 8.58, 6.382], [6.914, 4.845, 7.576], [5.672, 3.061, 16.598], [8.411, 7.38, 8.115], [0.611, 9.4, 10.075], [2.814, 5.499, 10.816], [0.762, 2.172, 10.321], [0.404, 7.352, 8.512], [8.251, 6.157, 5.792], [1.647, 2.975, 7.59], [6.047, 0.08, 6.226], [2.351, 8.77, 13.648], [5.942, 1.275, 8.562], [7.352, 3.508, 11.501], [10.173, 9.781, 5.967], [6.052, 10.381, 9.448], [8.738, 3.546, 5.808], [5.258, 10.097, 10.843], [0.667, 8.96, 8.532], [8.771, 4.176, 11.916], [2.42, 9.754, 14.939], [4.653, 1.355, 14.116], [5.653, 6.938, 20.852], [2.109, 4.474, 23.087], [9.106, 4.468, 23.093], [0.357, 0.332, 22.795], [0.362, 7.057, 24.188], [7.38, 8.077, 20.554], [5.677, 9.464, 20.941], [7.36, 5.583, 22.808], [9.171, 5.511, 19.261], [7.36, 0.334, 22.802], [5.611, 5.914, 24.619], [0.341, 3.054, 22.604], [3.858, 1.804, 24.188], [2.176, 0.243, 17.26], [2.107, 0.664, 24.605], [6.93, 7.703, 15.294], [5.606, 3.102, 24.572], [2.122, 9.442, 20.979], [2.117, 8.357, 24.551], [3.876, 8.306, 22.599], [0.353, 1.806, 24.187], [5.594, 1.686, 20.701], [3.867, 7.059, 24.187], [3.271, 3.002, 15.791], [9.112, 8.355, 24.565], [0.352, 6.779, 18.858], [2.113, 5.918, 24.611], [2.1, 3.104, 24.554], [5.612, 9.719, 23.083], [0.367, 8.134, 20.461], [9.108, 0.659, 24.613], [3.861, 0.334, 22.793], [5.617, 8.356, 24.563], [7.374, 2.734, 20.463], [5.648, 0.169, 19.2], [5.612, 4.468, 23.096], [9.199, 1.656, 20.6], [3.883, 2.823, 20.39], [2.01, 1.727, 20.451], [5.635, 5.537, 19.355], [5.603, 0.659, 24.61], [7.346, 1.332, 18.944], [8.567, 2.726, 16.676], [7.356, 1.805, 24.195], [0.368, 4.299, 19.032], [9.108, 9.718, 23.086], [5.545, 10.416, 17.129], [9.115, 5.912, 24.617], [3.866, 3.055, 22.606], [9.161, 6.949, 20.741], [3.864, 5.581, 22.803], [2.305, 0.12, 19.244], [7.355, 4.114, 18.935], [5.574, 4.187, 20.908], [7.392, 4.767, 14.996], [9.099, 3.102, 24.57], [7.354, 3.052, 22.61], [2.11, 9.723, 23.079], [9.094, 9.486, 20.864], [0.358, 5.58, 22.802], [3.878, 8.01, 20.55], [3.966, 1.406, 18.825], [0.308, 2.868, 20.416], [9.071, 4.192, 20.922], [7.358, 9.286, 18.926], [4.566, 5.127, 14.877], [2.08, 5.557, 19.196], [2.059, 6.953, 20.708], [0.356, 8.305, 22.602], [7.364, 7.059, 24.194], [9.028, 0.173, 19.071], [7.366, 8.304, 22.604], [3.894, 9.365, 19.088], [0.342, 3.895, 16.169], [9.06, 9.82, 17.121], [4.122, 4.5, 16.618], [10.399, 1.825, 18.275], [6.152, 4.052, 12.455], [5.755, 5.487, 17.261], [0.453, 9.631, 19.002], [9.421, 10.45, 11.782], [0.067, 1.3, 15.684], [5.82, 7.806, 12.305], [6.581, 6.341, 13.671], [2.199, 4.234, 20.868], [4.083, 0.851, 16.185], [0.86, 5.849, 15.373], [7.357, 6.71, 19.014], [1.292, 1.044, 11.373], [4.334, 3.238, 13.635], [2.114, 7.251, 14.184], [7.306, 4.109, 16.715], [0.543, 9.82, 16.199], [8.058, 7.817, 16.932], [3.903, 6.596, 19.078], [2.492, 5.514, 17.018], [10.284, 7.604, 15.931]]}, "structure_after_r2SCAN": {"cell_angstrom": [10.5, 10.5, 30.0], "elements": "O O O O O O Si Si Si O O O Si O Si Si Si Si O O O O O Si O O O Si O O Si O O O Si O O O Si O O Si O O O O O Si Si O Si O O O O O Si O O Si O Si O Si Si Si O O Si O O O O Hf Hf O Hf Hf O O Hf O O O Hf O O O O O O O Hf O Hf O O O O O Hf Hf O O O Hf Hf Hf O Hf O Hf O O O Hf O Hf O O O O O Hf O O O O O Hf O O Hf O Hf O O O Hf O O Hf Hf O O O O Ta O O O O O O O Ce O Ce Ce O O Ce O Ta Ce Ce O O O", "tags": "1100110000001101000110000111010110110110110000010000101110000101010101111222211212222121212221212122212221121111211212122121111222121111111122121111111111111111111111111", "positions_angstrom": [[9.409, 6.167, 10.284], [0.931, 3.666, 10.93], [2.245, 6.961, 6.168], [9.739, 0.756, 5.381], [1.057, 9.235, 12.669], [7.588, 10.479, 9.941], [4.377, 3.445, 6.949], [8.325, 4.834, 6.729], [2.793, 5.748, 7.096], [3.972, 4.904, 6.317], [1.731, 2.239, 9.019], [9.006, 8.667, 5.709], [4.694, 8.854, 11.627], [3.897, 7.881, 10.605], [6.05, 4.673, 8.957], [8.543, 0.973, 10.813], [5.438, 9.182, 6.785], [8.047, 7.608, 6.506], [8.058, 1.578, 7.152], [9.597, 6.482, 17.293], [4.788, 5.193, 18.953], [2.16, 9.079, 7.918], [0.265, 2.458, 6.958], [9.608, 6.411, 8.74], [4.755, 3.789, 8.509], [7.047, 3.959, 10.015], [3.69, 9.189, 12.838], [0.468, 10.148, 11.5], [3.973, 8.956, 6.11], [9.695, 1.829, 9.982], [6.451, 1.424, 7.03], [7.652, 2.056, 11.648], [8.832, 6.929, 12.718], [10.213, 9.863, 7.588], [9.584, 5.809, 11.84], [2.638, 4.123, 12.931], [1.187, 9.284, 5.511], [5.444, 5.945, 9.756], [1.811, 4.768, 11.703], [9.506, 5.06, 7.842], [0.662, 5.785, 12.235], [10.979, 3.43, 16.815], [5.422, 9.258, 8.428], [1.712, 4.614, 7.568], [3.032, 2.526, 6.835], [6.487, 8.022, 6.379], [5.645, 2.652, 6.317], [3.901, 6.448, 9.9], [9.346, 2.083, 6.292], [3.34, 6.514, 8.408], [2.411, 8.58, 6.382], [6.914, 4.845, 7.576], [6.457, 4.07, 16.853], [8.411, 7.38, 8.115], [0.562, 9.422, 10.061], [2.949, 5.459, 10.772], [0.765, 2.193, 10.318], [0.404, 7.352, 8.512], [8.251, 6.157, 5.792], [1.647, 2.975, 7.59], [6.047, 0.08, 6.226], [2.328, 9.064, 13.688], [5.942, 1.275, 8.562], [7.459, 3.679, 11.562], [10.173, 9.781, 5.967], [6.019, 10.406, 9.453], [8.738, 3.546, 5.808], [5.135, 10.204, 10.803], [0.667, 8.96, 8.532], [8.867, 4.358, 12.002], [2.38, 10.261, 14.768], [5.218, 2.181, 14.452], [6.564, 8.028, 20.964], [3.026, 5.596, 23.221], [10.023, 5.589, 23.227], [1.274, 1.454, 22.929], [1.279, 8.179, 24.322], [8.304, 9.13, 20.706], [6.589, 10.544, 21.114], [8.277, 6.704, 22.942], [10.016, 6.6, 19.353], [8.277, 1.455, 22.936], [6.528, 7.035, 24.753], [1.258, 4.176, 22.738], [4.775, 2.926, 24.322], [3.252, 1.076, 17.273], [3.024, 1.786, 24.739], [7.506, 8.737, 15.348], [6.523, 4.224, 24.707], [3.006, 10.562, 21.069], [3.034, 9.479, 24.685], [4.793, 9.428, 22.734], [1.27, 2.927, 24.321], [6.474, 2.783, 20.89], [4.784, 8.181, 24.322], [4.018, 3.963, 16.094], [10.03, 9.476, 24.699], [1.27, 7.834, 18.826], [3.03, 7.039, 24.745], [3.018, 4.226, 24.688], [6.529, 10.841, 23.218], [1.272, 9.25, 20.563], [10.026, 1.781, 24.747], [4.778, 1.455, 22.927], [6.534, 9.477, 24.697], [8.262, 3.876, 20.627], [6.592, 1.239, 19.442], [6.529, 5.59, 23.23], [10.132, 2.806, 20.742], [4.783, 3.899, 20.537], [2.908, 2.836, 20.467], [6.531, 6.634, 19.458], [6.52, 1.781, 24.745], [8.234, 2.462, 19.163], [9.361, 3.72, 16.841], [8.273, 2.927, 24.329], [1.245, 5.38, 19.173], [10.025, 10.84, 23.22], [6.685, 11.247, 17.35], [10.032, 7.034, 24.751], [4.783, 4.176, 22.741], [10.093, 8.048, 20.801], [4.781, 6.703, 22.937], [3.212, 1.188, 19.28], [8.223, 5.225, 19.071], [6.488, 5.296, 21.037], [8.092, 5.629, 15.099], [10.016, 4.224, 24.705], [8.271, 4.174, 22.744], [3.027, 10.845, 23.214], [10.048, 10.587, 21.035], [1.275, 6.702, 22.936], [4.773, 9.098, 20.69], [4.918, 2.467, 18.927], [1.236, 4.001, 20.601], [9.948, 5.332, 21.048], [8.287, 10.419, 19.196], [5.198, 6.013, 14.945], [2.997, 6.622, 19.348], [2.928, 8.054, 20.813], [1.273, 9.426, 22.736], [8.281, 8.181, 24.329], [9.938, 1.322, 19.266], [8.283, 9.425, 22.739], [4.834, 10.462, 19.258], [1.182, 4.831, 16.396], [9.694, 11.177, 17.297], [4.905, 5.52, 16.758], [11.32, 2.77, 18.322], [6.337, 4.324, 12.554], [6.562, 6.514, 17.343], [1.324, 10.702, 19.073], [9.405, 10.507, 11.807], [0.836, 2.326, 15.7], [5.986, 8.101, 12.266], [7.068, 7.184, 13.864], [3.094, 5.326, 21.03], [5.206, 2.015, 16.541], [1.123, 6.946, 16.266], [8.238, 7.837, 19.067], [1.282, 1.058, 11.356], [4.545, 4.039, 13.76], [2.143, 7.656, 14.502], [8.118, 5.128, 16.852], [1.256, 10.904, 16.436], [8.471, 9.4, 16.99], [4.799, 7.699, 19.215], [3.318, 6.53, 17.227], [10.548, 8.928, 16.265]]}, "run_times": ["melt and quench of 2 cells with the learned potential PET-MAD, 64 runs (169 atoms): 2,068 to 5,326 s each on 4 vCPUs (AMD EPYC, Intel Xeon).", "r²SCAN relaxation, 127 runs (169 atoms): 461 to 5,617 s each on 16 vCPUs (AMD EPYC, Intel Xeon).", "HSE06 single point, 4 runs (169 atoms): 771 to 1,297 s each on 16 vCPUs (AMD EPYC, Intel Xeon)."]}